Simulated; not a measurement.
{"formula": "C14H18O10S2", "space_group": "P-1", "property": "band gap under pressure", "method": {"name": "r²SCAN+rVV10, from cells of slightly less and more volume with the shape and atoms relaxed, at 0 K", "program": "dft", "known_error": "In our tests of r²SCAN on nine mostly stiff crystals without moments, the gap's dE/d ln V was on average 1.0 eV from the measured one and its dE/dP 7 meV per GPa, though a soft crystal's error per GPa can be many times that."}, "notes": ["Its molecules, chains or layers are only weakly bound to one another, so the modulus, and any slope per GPa, is rough.", "The remaining notes are on the crystal's structure and ground state.", "In a crystal of molecules, the gap in r²SCAN+rVV10 was typically 35 to 45% narrower than by G₀W₀ in our tests."], "values": {"gap_slope_with_pressure_meV_per_GPa": -126, "gap_slope_with_log_volume_eV": 1.5, "least_direct_gap_slope_with_log_volume_eV": 1.44, "hydrostatic_bulk_modulus_GPa": 11.9}, "structure": {"cell": {"a": 7.265, "b": 7.129, "c": 8.831, "alpha": 81.29, "beta": 80.79, "gamma": 74.04}, "sites": [["C", "2i", 0.0229, 0.1734, 0.4101], ["C", "2i", 0.0309, 0.3709, 0.3281], ["C", "2i", 0.0674, 0.9487, 0.6444], ["C", "2i", 0.0896, 0.1203, 0.5536], ["C", "2i", 0.1429, 0.9064, 0.7969], ["C", "2i", 0.4029, 0.307, 0.9522], ["C", "2i", 0.4527, 0.7409, 0.3456], ["H", "2i", 0.1065, 0.7908, 1.0032], ["H", "2i", 0.1521, 0.2182, 0.5992], ["H", "2i", 0.2058, 0.5329, 0.2536], ["H", "2i", 0.2828, 0.2519, 0.9351], ["H", "2i", 0.3241, 0.7853, 0.4271], ["H", "2i", 0.3776, 0.4629, 0.9112], ["H", "2i", 0.428, 0.2759, 0.0727], ["H", "2i", 0.4389, 0.1861, 0.6401], ["H", "2i", 0.5106, 0.582, 0.3569], ["O", "2i", 0.0386, 0.8212, 0.9077], ["O", "2i", 0.1111, 0.5093, 0.7144], ["O", "2i", 0.2044, 0.4012, 0.3155], ["O", "2i", 0.2262, 0.7246, 0.1474], ["O", "2i", 0.2873, 0.9522, 0.8145], ["S", "2i", 0.3856, 0.8263, 0.1563]], "relaxed_in": "r²SCAN+rVV10", "starting_structure": "a measured one from the Crystallography Open Database"}, "ground_state": {"method": "r²SCAN+rVV10", "program": "dft", "energy_above_hull_meV_per_atom": 185, "band_gap_eV": 3.27, "magnetic_order": "none"}, "notes_on_the_results": {"notes": ["With 2% less and more volume (steps of 0.02 in ln V), and the shape and atoms relaxed, the pressure changes by +0.25 and −0.22 GPa, which is a bulk modulus of 11.9 GPa. Each 1% of volume changes a by 0.19%, b by 0.39% and c by 0.30%, and the angles too.", "The r²SCAN+rVV10 gap changes by −32 meV when squeezed and by +28 meV when stretched, so dE/d ln V is 1.50 eV and dE/dP is −126.3 meV per GPa.", "The least direct gap changes by −31 meV when squeezed and by +26 meV when stretched, so its dE/d ln V is 1.44 eV and its dE/dP is −121.3 meV per GPa.", "The remaining notes are on the crystal's structure and ground state.", "Its volume ends 5% smaller than in the measured structure from which it began. The calculation leaves out thermal and zero-point expansion."]}, "run_times": {"this_property": ["r²SCAN+rVV10 relaxation in a fixed cell, 11 runs (44 atoms, 100 k-points): from 14 s (1 step) to 1.9 min (7 steps) on 16 vCPUs, summing to 12 min.", "r²SCAN+rVV10 single point with band energies, 3 runs (44 atoms, 24 k-points, bands at 53 k-points): 8 to 11 s each on 16 vCPUs (AMD EPYC), summing to 30 s.", "Together these used 3.2 vCPU-hours."]}}